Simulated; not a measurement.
{"formula": "Ba2MgAs2", "space_group": "Cmc2_1", "property": "dielectric response", "method": {"name": "r²SCAN perturbation theory for the field, and r²SCAN+rVV10 finite displacements for the vibrations, at 0 K", "program": "dft", "known_error": "In our tests against measurements, in r²SCAN, electronic permittivities of main-group and closed-shell compounds were typically 4% too high (65 crystals), and static ones under 20 were 4% off (85, mostly measured at room temperature)."}, "notes": ["In our tests on crystals that have gaps under 1.5 eV and no Pb or Bi, the electronic permittivity was up to 40% off.", "The indices and the reflectance, at normal incidence, hold well below the gap and above the vibrations, and the polarisability is by Clausius and Mossotti's relation. A single permittivity is a mean over directions, and the single index and the reflectance follow from the mean electronic permittivity. The principal indices are listed lowest first, and the birefringence is their spread.", "Tensors have x along a and y in the plane of a and b, and a Born tensor is that of the atom at its site's listed position, with a row for each direction of the field. An element's sites are numbered in the structure's order.", "The listed frequencies are harmonic, at Γ and transverse, with each degenerate set given once. Stability away from Γ wasn't calculated.", "The static permittivity is for a cell that keeps its shape, so it leaves out any part from a piezoelectric strain.", "The remaining notes are on the crystal's structure and ground state.", "The gap in r²SCAN+rVV10 is typically 20 to 30% too narrow, by our tests."], "caution": "Some of these results are doubtful; see the notes after them.", "values": {"static_permittivity": 15.4, "electronic_permittivity": 8.02, "ionic_permittivity": 7.37, "refractive_index": 2.83, "principal_refractive_indices": [2.773, 2.85, 2.873], "birefringence": 0.101, "reflectance_below_the_gap": 0.229, "electronic_polarisability_Å3_per_formula_unit": 27.0, "static_permittivity_tensor": [[15.2, 0, 0], [0, 15.6, 0], [0, 0, 15.3]], "electronic_permittivity_tensor": [[8.12, 0, 0], [0, 7.69, 0], [0, 0, 8.26]], "born_charges_e": [{"site": "Ba1", "mean": 2.24, "tensor": [[2.4, 0, 0], [0, 1.58, -0.06], [0, -0.09, 2.74]]}, {"site": "Ba2", "mean": 2.45, "tensor": [[2.33, 0, 0], [0, 3.0, -0.61], [0, -0.62, 2.03]]}, {"site": "Mg", "mean": 1.75, "tensor": [[2.01, 0, 0], [0, 1.55, -0.07], [0, 0.13, 1.7]]}, {"site": "As1", "mean": -3.18, "tensor": [[-3.36, 0, 0], [0, -3.17, -0.11], [0, -0.07, -3.02]]}, {"site": "As2", "mean": -3.26, "tensor": [[-3.38, 0, 0], [0, -2.97, 0.44], [0, 0.05, -3.45]]}], "infrared_active_frequencies_cm-1": [60, 64, 68, 78, 81, 99, 106, 113, 115, 118, 128, 129, 131, 142, 149, 151, 155, 171, 201, 245, 254, 254], "permittivity_that_each_adds": [0.05, 0.11, 0.06, 0.01, 0.0, 0.0, 1.8, 0.21, 0.64, 0.79, 0.43, 1.18, 0.15, 0.07, 0.2, 0.06, 0.04, 0.82, 0.06, 0.21, 0.05, 0.42], "other_optical_frequencies_cm-1": [60, 82, 107, 123, 255], "highest_polar_longitudinal_frequency_cm-1": 277}, "structure": {"cell": {"a": 4.58, "b": 17.3, "c": 8.138}, "sites": [["Ba", "4a", 0, 0.0422, 0], ["Ba", "4a", 0, 0.2037, 0.3275], ["Mg", "4a", 0, 0.4072, 0.1411], ["As", "4a", 0, 0.168, 0.7135], ["As", "4a", 0, 0.4437, 0.8031]], "relaxed_in": "r²SCAN+rVV10", "starting_structure": "a calculated one from the Open Quantum Materials Database"}, "ground_state": {"method": "r²SCAN+rVV10", "program": "dft", "energy_above_hull_meV_per_atom": 0, "magnetic_order": "none"}, "notes_on_the_results": {"notes": ["The least direct gap is only 1.31 eV in r²SCAN+rVV10, whose gaps are usually too narrow, so the electronic permittivity and the figures that grow with it may be too large. In our tests r²SCAN's ε∞ was 7% above measurement in GaAs, but 29% in Cu₂O, whose band edge has d states.", "Of the 7.37 that the ions add to the mean permittivity, 1.80 comes from the vibration at 106 cm⁻¹ (kinetic energy 56% As and 40% Ba), 1.18 from that at 129 cm⁻¹ (76% As and 24% Ba) and 0.82 from that at 171 cm⁻¹ (74% Mg and 25% As). The lowest vibration that adds 0.1 or more is at 64 cm⁻¹ (92% Ba), and adds 0.11. The polar vibrations' mean frequency, weighted by what each adds and taken over inverse squares, is 123 cm⁻¹.", "The lowest optical vibration's kinetic energy is 91% Ba, and the highest one's 87% Mg and 13% As."]}, "run_times": {"this_property": ["r²SCAN+rVV10 finite-difference Γ-point phonons with their ground state (10 atoms, 80 k-points): 72 s on 16 vCPUs (AMD EPYC).", "r²SCAN DFPT permittivity and Born charges with their ground state (10 atoms, 80 k-points, further k-points of its own for the field's response): 56 s on 16 vCPUs (AMD EPYC).", "Together these used 34 vCPU-minutes."]}}